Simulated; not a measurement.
{"formula": "LaVON", "space_group": "P4/nmm", "property": "Bader charges", "method": {"name": "r²SCAN, with Bader's analysis of the density", "program": "our DFT code", "known_error": "In our tests on over 100 crystals, our DFT code's and VASP's mean charges of an element differed by 0.01 e in the median, and by about 0.3 e at most, in perchlorates, where our DFT code's match a calculation with all the electrons."}, "notes": ["A Bader charge is not an oxidation state: in a salt it's usually smaller, and in an alloy it also counts how the atoms share the space.", "Our own script averages the atoms' charges, and gives any maximum of the density on a bond between two like atoms of a non-metal or metalloid to those atoms.", "Electrons between the atoms, as in an electride, count as an atom's unless the density has a maximum there."], "caution": "The crystal's structure or ground state is in some doubt; see the notes after the results.", "values": {"mean_charges_e": {"La": 1.92, "V": 1.18, "O": -1.35, "N": -1.75}, "mean_basin_volumes_Å3": {"La": 21.7, "V": 15.5, "O": 14.1, "N": 14.8}}, "structure": {"origin_choice": 2, "cell": {"a": 3.916, "c": 8.622}, "sites": [["La", "2c", 0.25, 0.25, 0.3501], ["V", "2a", 0.75, 0.25, 0], ["O", "2b", 0.75, 0.25, 0.5], ["N", "2c", 0.25, 0.25, 1.0449]], "relaxed_in": "r²SCAN", "starting_structure": "a calculated one from the Open Quantum Materials Database"}, "ground_state": {"method": "r²SCAN", "program": "our DFT code", "energy_above_hull_meV_per_atom": 214, "magnetic_order": "none"}, "notes_on_the_results": {"notes": ["The remaining notes are on the crystal's structure and ground state.", "The crystal's relaxation moved far from the starting structure."]}, "run_times": {"this_property": ["Our DFT code, r²SCAN single point with Bader charges (8 atoms, 648 k-points): 12 s on 4 vCPUs (AMD EPYC)."]}}